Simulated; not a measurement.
{"what": "Modifying a surface, as before an etch: O replaced by S, on bare bixbyite In₂O₃(111)", "coverage": "3 exchanges in the cell, which is 1.7 per nm², or 3 for each (1×1) cell of the unreconstructed face", "series": "The coverage changes, through 1, 3, 6, 9, 12 and 18 in the cell.", "method": "Plane-wave PAW DFT in our DFT code, with a smooth cutoff centred on 570 eV, a Γ-centred 2×2 mesh, a dipole correction, and Gaussian smearing of 0.02 eV, extrapolated to zero. Slabs and gases were relaxed in r²SCAN+rVV10. RPBE, rev-vdW-DF2 and HSE06 are single points on the r²SCAN+rVV10 structures and lattice, and of those only rev-vdW-DF2 has dispersion. The cell keeps the untreated lattice, so a modified layer can be strained. Energies have no zero-point, thermal or spin–orbit terms, and none is a barrier. Each slab's energy had a search for lower electronic states, spin-polarised ones included (a lighter one in HSE06). Each gas is the lowest of a few shapes, in each functional's own lowest spin, which needn't be the measured ground state.", "starting_surface": "In₄₈O₇₂, over 177.7 Å². The slab was cut from the bulk crystal, with 3 trilayers, of which the lowest is held. Its back is bare and relaxed.", "search": "Basin hopping with short anneals, on the learned potentials PET-MAD-XS and PET-MAD-S (1.6), which have no spin, tried 6,234 structures, with the added atoms on the surface, in its bonds and beneath it. The surface's own atoms could move, but none was added or lost beyond the exchange, which fixes only the net composition. A structure didn't count if a molecule had come off, if two like added atoms had bonded, if one lay among the held atoms, or if it stood over 6 Å above the starting top. DFT calculated 16 of them and relaxed 13, with PET-MAD-S choosing the optimiser's steps. The lowest in this cell needn't be the real surface's form, nor one that it can reach.", "known_errors": "This surface's values haven't been checked against measurements. On elemental metals, r²SCAN+rVV10 overbound 14 measured adatoms by a mean 12% of their bonds (0.41 eV), and RPBE erred by 5%. Against nine measured enthalpies of reactions among main-group gases, the bare electronic energies were off by a mean 2% (0.16 eV) in r²SCAN+rVV10, 8% in RPBE, 5% in rev-vdW-DF2 and 2% in HSE06. Against four of tungsten's fluorides, which also lack spin–orbit coupling, r²SCAN+rVV10 overbound by a mean 7% (0.9 eV). Removal energies haven't been checked against measurements, and aren't etch rates. They can jump by several eV between coverages, with how well the hole heals. Of about 1,600 whose remaining atoms another calculation also reached, a fifth were over 10% lower with the rest in its lowest known form. RPBE's removal energies can be far below the others'. In one test each on Si, TiN and HfO₂, relaxing the slabs in RPBE at its own volume raised them by 1, 5 and 19% (up to 0.65 eV), which closed under a fifth of that difference. A second search, twice as hard and from another seed, ended over 0.05 eV a cell above or below the first in 3 of 78 plain overlayers, and in 33 of 76 rebuilt layers. Those 33 differed by a median 3% of the mean reaction energy (0.04 eV), and four by over 10%. On the same structures and one k-point, VASP differed from our DFT code by a mean 0.7% in both 173 reaction energies (0.01 eV) and 100 removal energies (0.03 eV).", "lowest_structure_in_r²SCAN+rVV10": "The added atoms lie on the surface, and break none of its back bonds.", "reaction_energies_eV (negative is downhill)": [{"reaction": "O(surface) + H₂S(g) → S(surface) + H₂O(g)", "mean_from_the_starting_surface": {"r²SCAN+rVV10": -1.31, "RPBE": -1.11, "rev-vdW-DF2": -1.23, "HSE06": -1.41}, "methods_on_its_sign": "they agree", "mean_from_1_to_3_in_the_cell": {"r²SCAN+rVV10": -1.28, "RPBE": -1.11, "rev-vdW-DF2": -1.22, "HSE06": -1.37}}, {"reaction": "O(surface) + 1/2 S₂(g) → S(surface) + 1/2 O₂(g)", "mean_from_the_starting_surface": {"r²SCAN+rVV10": 0.36, "RPBE": 0.49, "rev-vdW-DF2": 0.43, "HSE06": 0.26}, "methods_on_its_sign": "they agree"}], "the_modified_layer": {"about": "All in r²SCAN+rVV10, as means over each group. For the surface's own atoms, two numbers are the values before and after the modification. Bonds are judged by distance. A back bond joins two of the starting surface's atoms, other than H and terminal groups, and counts as broken once it's 25% longer or another atom has gone into it. ICOHP (more negative for a stronger covalent bond, and not a bond energy) and the bond order ICOBI come from our DFT code's own, still provisional projection, and compare only between bonds of the same elements. Bader's charges are left out where their basins are in doubt. Löwdin's depend on the projection, and show only trends.", "added_atoms": [{"atoms": "3 S, bonded to 3 In", "height_over_those_Å": 1.47, "Bader_charge_e": -0.91, "Löwdin_charge_e": -0.34, "S–In": {"length_Å": 2.536, "range_Å": [2.46, 2.6], "ICOHP_eV": -4.12, "ICOBI": 0.65}}], "lowest_and_highest_added_atom_over_the_starting_top_Å": [0.31, 0.68], "mean_distance_to_the_nearest_like_added_atom_Å": {"S": 4.55}, "the_surface's_atoms": [{"atoms": "7 In, bonded to 1 S of the added atoms", "rise_Å": 0.02, "Bader_charge_e": [1.91, 1.8], "change_of_Löwdin_charge_e": -0.14, "back_bonds_an_atom": {"before": 5.3, "kept": 4.3, "lost_in_the_exchange": 1.0}, "kept_back_bonds": {"to": "O", "length_Å": [2.185, 2.176], "ICOHP_eV": [-3.54, -3.56], "ICOBI": [0.438, 0.437]}}, {"atoms": "1 In, bonded to 2 S of the added atoms", "rise_Å": 0.05, "Bader_charge_e": [1.94, 1.77], "change_of_Löwdin_charge_e": -0.24, "back_bonds_an_atom": {"before": 6.0, "kept": 4.0, "lost_in_the_exchange": 2.0}, "kept_back_bonds": {"to": "O", "length_Å": [2.237, 2.219], "ICOHP_eV": [-3.03, -3.15], "ICOBI": [0.358, 0.376]}}], "broken_back_bonds_in_the_cell": 0}, "levels_eV": {"about": "The edges are the highest filled and lowest empty levels on the mesh, from the vacuum over the top face. The whole slab's are often states of its untreated back, so the upper half's take only levels with a third or more of their weight above about the starting slab's middle, and can jump by 1 eV or more as a level crosses that share. They are a thin slab's, which may be surface states, and aren't the bulk's ionisation energy or electron affinity.", "edges": {"r²SCAN+rVV10": {"before": {"whole_slab": [-6.5, -5.09], "upper_half": [-6.5, -5.09]}, "after": {"whole_slab": [-6.54, -5.29], "upper_half": [-6.54, -5.29]}}, "HSE06": {"before": {"whole_slab": [-7.18, -4.8], "upper_half": [-7.18, -4.8]}, "after": {"whole_slab": [-6.93, -5.03], "upper_half": [-6.93, -5.03]}}}, "rise_of_the_vacuum_level_over_the_held_atoms'_potential": {"r²SCAN+rVV10": 0.31, "RPBE": 0.3, "rev-vdW-DF2": 0.23, "HSE06": 0.34}}, "other_structures": {"others_that_r²SCAN+rVV10_relaxed_to_within_0.01_to_0.2_eV_a_cell": 3, "some_with_other_sites_or_bonds (which needn't be the next lowest)": [{"r²SCAN+rVV10_energy_above_this_one_eV_a_cell": 1.2, "added_atoms": "3 S bonded to 3 In. Broken bonds of the surface's own: 2. New ones: 1."}]}, "structure": {"about": "Relaxed in r²SCAN+rVV10, in Cartesian Å, and without its 58 deepest atoms.", "cell": [[14.324, 0.0, 0.0], [-7.162, 12.405, 0.0], [0.0, 0.0, 27.0]], "added": ["S 0.11 2.17 10.63", "S 5.27 11.38 10.62", "S 5.49 5.29 10.25"], "others": ["O -5.41 11.32 9.94", "O 6.96 8.33 9.55", "O 3.70 1.77 9.54", "O 10.86 2.31 9.53", "O 7.02 2.08 9.49", "O 9.03 4.98 9.45", "O -1.93 5.02 9.45", "O -1.87 11.57 9.43", "O 3.77 8.25 9.42", "In -7.11 12.39 9.22", "In 5.20 3.09 9.12", "In 7.46 6.36 9.10", "In 8.93 2.89 9.07", "In 11.01 0.23 9.03", "In 1.87 2.78 9.01", "In 8.63 9.50 8.96", "In -1.57 3.00 8.87", "In 3.57 6.25 8.87", "In -3.82 12.22 8.84", "In 5.35 9.54 8.84", "In 7.08 0.05 8.83", "In 10.75 6.09 8.82", "In -0.32 6.03 8.61", "In 2.10 9.15 8.61", "In -1.76 9.66 8.61", "O 1.52 6.97 8.58", "O 0.37 10.27 8.56", "O -1.90 7.59 8.54", "O 9.23 7.50 8.32", "O 3.26 4.21 8.31", "O 9.05 0.68 8.30", "O 0.33 4.00 8.07", "O -3.83 10.08 8.07", "O 3.54 10.71 8.06", "O 12.75 0.95 7.97", "O 1.59 0.94 7.92", "O 7.09 10.58 7.90", "O 7.09 6.06 7.02", "O 5.53 3.11 7.01", "O 8.86 3.22 6.97", "O 3.80 6.45 6.74", "O 6.82 0.06 6.70", "O 10.86 5.88 6.69", "O -1.94 3.39 6.60", "O -3.27 12.38 6.59", "O 5.19 9.02 6.58", "O 1.88 9.00 6.48", "O -0.31 6.27 6.47", "O -1.56 9.54 6.47", "In 3.79 4.28 6.19", "In 8.71 1.14 6.18", "In 8.98 6.97 6.18", "In -2.04 7.45 6.11", "In 1.74 6.91 6.11", "In 0.31 10.46 6.11", "In 7.16 4.13 5.97", "In 0.00 4.13 5.97", "In 3.58 10.35 5.97", "In -3.58 10.34 5.96"]}, "beyond_DFT": {"method": "The RPA is exact exchange and the random-phase approximation's correlation on PBEsol's orbitals, in our DFT code, as single points without spin on the r²SCAN+rVV10 structures, and rSE adds renormalised single excitations. The slabs have one shifted k-point, or 2×2 where that needed a large correction, and 10 Å or more of vacuum, and the response a cutoff of 200 eV, with our DFT code's own corrections for the mesh and that cutoff. A 2×2 mesh moved three such energies by at most 2%, and six with large corrections by 1 to 22% (about 0.02 eV at most). 400 eV moved three on Si(100) by about 1%. These values haven't been checked against measurements.", "k_mesh": "1×1", "reaction": "O(surface) + H₂S(g) → S(surface) + H₂O(g)", "mean_from_the_starting_surface_eV": {"RPA": -1.28, "RPA+rSE": -0.98}}, "run_times": ["r²SCAN+rVV10 relaxation of the starting surface in our DFT code, with other functionals' single points (120 atoms): 1,735 s on 16 vCPUs (Intel Xeon).", "r²SCAN+rVV10 relaxations of a gas in our DFT code, with other functionals' single points, 4 runs (2 to 3 atoms): 143 to 800 s each on 8 vCPUs (AMD EPYC).", "relaxations with the treatment undone, on the learned potential PET-MAD-S (1.6): 187 s on 16 vCPUs (Intel Xeon).", "HSE06 single points in our DFT code, from r²SCAN+rVV10's states (120 atoms): 53 s on one H200.", "basin hopping on the learned potentials PET-MAD-XS and PET-MAD-S (1.6), 2 runs (120 atoms): 1,277 to 1,450 s each on 16 vCPUs (AMD EPYC).", "r²SCAN+rVV10 relaxations of a coverage's candidates in our DFT code, with other functionals' single points (120 atoms): 2,697 s on 16 vCPUs (AMD EPYC).", "HSE06 single points in our DFT code, from r²SCAN+rVV10's states (120 atoms): 3,045 s on 32 vCPUs (Intel Xeon).", "the RPA on PBEsol's orbitals, in our DFT code, 3 runs (3 to 120 atoms): 13 to 90 s each on one H100.", "the RPA on PBEsol's orbitals, in our DFT code (120 atoms): 87 s on one H200."]}